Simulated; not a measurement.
{"property": "segregation of a dopant, solute or vacancy to a planar fault", "host": "Rh", "host_structure": "fcc", "fault": "intrinsic stacking fault on (1 1 1)", "guest": "Ta on a site of Rh", "series": ["Guests on sites of Rh at the intrinsic stacking fault on (1 1 1) in fcc Rh"], "definition": "A segregation energy is that of the cell with the guest at a site, less that with it at the reference, 12.1 Å from the fault's middle. A negative one means that the fault binds the guest.", "method": "r²SCAN, with plane waves and PAW, in a fixed periodic cell of 132 sites, in which the faults lie 24 Å apart and the guest 9.3 Å from its images. The learned potential PET-MAD, which knows no charge, relaxed 15 starts, with the guest or its neighbours pushed off each site. r²SCAN relaxed every atom, from each ideal site, keeping each start's symmetry. The plane waves faded out smoothly about a cutoff of 450 eV, with Gaussian smearing of 0.2 eV, and energies are taken to zero width. It was relaxed on 4×4×1 k-points, and its energy is on 7×7×2. The DFT code's search for lower electronic states ran on each final structure, on the coarser mesh, and included magnetic ones. PBEsol and RPBE repeated the main sites as single points on r²SCAN's structures, at 360 and 360 eV. The structures were scaled by 0.995 for PBEsol and 1.014 for RPBE, which brings the pure host to that functional's own volume. There is no spin–orbit coupling, and no vibration or temperature. Neighbours are listed out to 3.28 Å, or to 1.22 times the nearest one's distance if that is more.", "known_errors": "No segregation energy has been checked directly. The changes that they imply in an intrinsic fault's energy missed their check against four measured alloys of Cu and Ag, with 5 to 10% of solute: all fell, as measured, but the median error was 75% (8 mJ/m²), and the three of Cu fell too far. Wider or longer cells, or denser k-meshes, moved the energies of ten substitutional solutes in nonmagnetic elemental metals by 0.005 eV (5%) on average, and at most by 0.02. Larger cells weren't tried in compounds. A search with three times the starts and no symmetry changed one of 13 cases drawn at random, none of them an interstitial, by over 0.01 eV. That was Ni in TiN, by 0.06, which can leave its site in several directions. A metal's expansion is an estimate, corrected by the finer mesh's stress and a guessed stiffness, and can differ by 0.05 Å from its relaxed structure's.", "segregation_energy_on_the_site_nearest_the_fault's_middle_eV": {"r2SCAN": -0.177, "PBEsol": -0.176, "RPBE": -0.152}, "agreement": "The methods agree on the sign. They span 0.025, or 15% of their mean size.", "sites": [{"height_ang": -1.11, "segregation_energy_eV": {"r2SCAN": -0.177, "PBEsol": -0.176, "RPBE": -0.152}, "r2SCAN": {"without_the_guest": {"stacking": "hexagonal", "neighbours_ang": "9 Rh at 2.687, 3 Rh at 2.702", "bader_charge_e": -0.01}, "neighbours_ang": "3 Rh at 2.675, 6 Rh at 2.689, 3 Rh at 2.703", "move_off_the_site_ang": 0.04, "bader_charge_e": 1.61, "segregation_on_the_coarser_mesh_eV": -0.256}}, {"height_ang": -3.3, "segregation_energy_eV": {"r2SCAN": -0.145, "PBEsol": -0.128, "RPBE": -0.118}, "r2SCAN": {"without_the_guest": {"stacking": "cubic", "neighbours_ang": "6 Rh at 2.684, 6 Rh at 2.688", "bader_charge_e": 0.01}, "neighbours_ang": "3 Rh at 2.674, 6 Rh at 2.679, 3 Rh at 2.715", "move_off_the_site_ang": 0.04, "bader_charge_e": 1.62, "segregation_on_the_coarser_mesh_eV": -0.175}}, {"height_ang": -5.49, "segregation_energy_eV": {"r2SCAN": 0.024}, "r2SCAN": {"without_the_guest": {"stacking": "cubic", "neighbours_ang": "3 Rh at 2.683, 9 Rh at 2.688", "bader_charge_e": 0.0}, "neighbours_ang": "6 Rh at 2.682, 6 Rh at 2.690", "move_off_the_site_ang": 0.01, "bader_charge_e": 1.62, "segregation_on_the_coarser_mesh_eV": 0.02}}, {"height_ang": -9.88, "segregation_energy_eV": {"r2SCAN": 0.001}, "r2SCAN": {"without_the_guest": {"stacking": "cubic", "neighbours_ang": "12 Rh at 2.688", "bader_charge_e": 0.0}, "neighbours_ang": "6 Rh at 2.681, 6 Rh at 2.690", "move_off_the_site_ang": 0.0, "bader_charge_e": 1.62, "segregation_on_the_coarser_mesh_eV": 0.0}}, {"height_ang": 12.07, "role": "the reference", "stands_at_eV": 0.0, "r2SCAN": {"without_the_guest": {"stacking": "cubic", "neighbours_ang": "12 Rh at 2.688", "bader_charge_e": 0.0}, "neighbours_ang": "6 Rh at 2.681, 6 Rh at 2.690", "move_off_the_site_ang": 0.0, "bader_charge_e": 1.62}}], "change_in_the_fault's_energy_for_each_percent_of_those_sites_mJ_per_m2": {"about": "It's an estimate for dilute guests spread at random, with no segregation. One part sums the energies on the 6 atomic planes of Rh nearest the fault, and is uncertain by about 0.8, from the reference alone. The other is from the fault's own stress, as each per cent changes the lattice by +0.084%, taken as alike along all axes.", "r2SCAN": -16.5, "its_parts": {"from_the_sites": -15.2, "from_the_lattice": -1.3}}, "relaxation_volume_at_the_reference_from_the_cell's_pressure_r2SCAN_ang3": 3.5, "clean_fault_r2SCAN": {"energy_mJ_per_m2": 248, "expansion_along_the_normal_ang": 0.0, "volume_for_each_site_ang3": 13.73}, "perfect_crystal_r2SCAN": {"space_group": "Fm-3m (225)", "unstrained_cell_to_which_the_indices_refer": {"a_ang": 3.801, "b_ang": 3.801, "c_ang": 3.801, "alpha": 90.0, "beta": 90.0, "gamma": 90.0}, "bulk_modulus_at_fixed_shape_and_sites_GPa": 281}, "structures_r2SCAN": {"about": "The atoms are those nearest the guest, in Å from it, with z along the fault's normal.", "cell_ang": [[8.063, -4.655, 0.0], [0.0, 9.311, 0.0], [0.0, 0.0, 24.144]], "at_a_height_of_-1.11_ang": ["Ta 0.000 0.000 0.000", "Rh 1.365 0.788 2.161", "Rh 0.000 -1.576 2.161", "Rh -1.365 0.788 2.161", "Rh 1.340 2.331 -0.040", "Rh 2.689 -0.005 -0.040", "Rh -1.349 -2.326 -0.040", "Rh 1.349 -2.326 -0.040", "Rh -2.689 -0.005 -0.040", "Rh -1.340 2.331 -0.040", "Rh 1.339 0.773 -2.217", "Rh 0.000 -1.546 -2.217", "Rh -1.339 0.773 -2.217", "Rh -2.691 -1.554 2.177", "Rh 2.691 -1.554 2.177", "Rh 0.000 3.107 2.177", "Rh -2.688 -1.552 -2.232", "Rh 2.688 -1.552 -2.232", "Rh 0.000 3.104 -2.232", "Rh 0.000 0.000 4.358", "Rh 1.347 -3.880 2.174", "Rh -2.687 3.106 2.174", "Rh 4.030 2.326 -0.040", "Rh 0.000 -4.653 -0.040", "Rh -4.030 2.326 -0.040", "Rh 2.689 3.101 -2.233", "Rh 4.031 0.778 -2.233", "Rh -1.341 -3.880 -2.233", "Rh 1.341 -3.880 -2.233", "Rh -4.031 0.778 -2.233"], "at_the_reference": ["Ta 0.000 0.000 0.000", "Rh 1.341 2.322 0.000", "Rh 2.681 0.000 0.000", "Rh -1.341 -2.322 0.000", "Rh 1.341 -2.322 0.000", "Rh -2.681 0.000 0.000", "Rh -1.341 2.322 0.000", "Rh 1.343 0.775 -2.198", "Rh -1.343 -0.775 2.198", "Rh 1.343 -0.775 2.198", "Rh 0.000 -1.551 -2.198", "Rh 0.000 1.551 2.198", "Rh -1.343 0.775 -2.198", "Rh 2.689 1.552 2.195", "Rh -2.689 -1.552 -2.195", "Rh 0.000 -3.105 2.195", "Rh 2.689 -1.552 -2.195", "Rh -2.689 1.552 2.195", "Rh 0.000 3.105 -2.195", "Rh 4.032 2.328 0.000", "Rh 0.000 4.655 0.000", "Rh 4.032 -2.328 0.000", "Rh 1.343 0.775 4.393", "Rh -1.343 -0.775 -4.393", "Rh 0.000 -1.550 4.393", "Rh 1.343 -0.775 -4.393", "Rh 2.691 -3.103 2.197", "Rh 1.341 -3.882 -2.197", "Rh -1.341 3.882 2.197", "Rh -2.691 3.103 -2.197"]}, "run_times": ["r²SCAN relaxation of the perfect crystal, in the DFT code (1 atoms): 13 s on 8 vCPUs (AMD EPYC).", "r²SCAN relaxation of a fault, with single points of it and of the perfect crystal, in the DFT code (11 atoms): 267 s on 16 vCPUs (AMD EPYC).", "a search of a guest's sites and forms on the learned potential PET-MAD (132 atoms): 63 s on 16 vCPUs (AMD EPYC).", "r²SCAN runs of the wide cell without a guest, in the DFT code, 2 runs (132 atoms): 138 to 260 s each on 16 vCPUs (AMD EPYC, Intel Xeon).", "r²SCAN relaxation and single point of a guest at one site, in the DFT code, 5 runs (132 atoms): 1,103 to 2,635 s each on 16 vCPUs (AMD EPYC).", "PBEsol search for the perfect crystal's volume, in the DFT code (1 atoms): 7 s on 8 vCPUs (AMD EPYC).", "PBEsol single points on r²SCAN's structures, in the DFT code, 3 runs (132 atoms): 415 to 1,101 s each on 16 vCPUs (AMD EPYC).", "RPBE search for the perfect crystal's volume, in the DFT code (1 atoms): 8 s on 8 vCPUs (AMD EPYC).", "RPBE single points on r²SCAN's structures, in the DFT code, 3 runs (132 atoms): 411 to 993 s each on 16 vCPUs (AMD EPYC, Intel Xeon)."]}